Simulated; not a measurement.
{"formula": "La2CuO4", "space_group": "I4/mmm", "property": "infrared spectrum", "method": {"name": "PBEsol+U (U = 7 eV on Cu), from the harmonic vibrations at Γ and the Born charges", "program": "dft", "known_error": "In our tests of r²SCAN on 200 measured infrared and Raman lines of 41 crystals, half of the frequencies were within 1.6% and nine in ten within 7%, soft ones worst, but no intensity was compared with a measurement; none of those tests was in PBEsol+U."}, "notes": ["The magnetic order has less symmetry than the atoms, and the modes are averaged over its domains, so any splitting that it causes is left out.", "The lines are at their harmonic, transverse frequencies. Stability away from Γ wasn't calculated. Only some are described one by one, mostly the strongest. Intensities are areas, averaged over directions and for a mole of the formula as it's written. A relative one has the largest as 100, and is null where symmetry forbids the line. Brackets give the direction of the field that is absorbed. Only the main shares of the kinetic energy are given. A line with no motion named may still stretch bonds.", "The remaining notes are on the crystal's structure and ground state.", "r²SCAN can choose the wrong magnetic order, or give one to a crystal that really has none."], "caution": "Some of these results are doubtful; see the notes after them.", "values": {"infrared_active_lines": 7, "strongest_line_cm-1": null}, "structure": {"cell": {"a": 3.991, "c": 12.625}, "sites": [["La", "4e", 0, 0, 0.3515], ["Cu", "2a", 0, 0, 0], ["O", "4c", 0, 0.5, 0], ["O", "4d", 0, 0.5, 0.25]], "relaxed_in": "r²SCAN", "starting_structure": "a calculated one from the Materials Project"}, "ground_state": {"method": "r²SCAN", "program": "dft", "energy_above_hull_meV_per_atom": 0, "magnetic_order": "antiferromagnetic"}, "notes_on_the_results": {"notes": ["Perturbation theory here doesn't take r²SCAN with spin, so the crystal was relaxed again in PBEsol+U, with a U of 7 eV on Cu. These results are for that crystal, and the structure that is given is the one from which it began. The new cell is 2.0% smaller, and its gap on the k-mesh is 0.13 eV. In r²SCAN the gap is only 0.22 eV, under the 0.3 eV that we ask of an infrared spectrum. So the spectrum's numbers are only as calculated, and none but the number of lines counts as a value.", "By symmetry, the optical modes are A1g + B1g + 2Eg, seen in Raman spectra alone; 3A2u + 4Eu, seen in infrared spectra alone; and B2u, seen in neither.", "The second strongest line, at 459 cm⁻¹, is 81% as strong as the strongest, so a small error could make them change places.", "The Born charges, as means over directions and each element's atoms, are 4.07 for La, 2.11 for Cu and −2.56 for O.", "The remaining notes are on the crystal's structure and ground state.", "Without a U, the gap in r²SCAN of a compound with moments on an open d shell can be several times too narrow."]}, "run_times": {"this_property": ["PBEsol+U single point, 6 runs (14 atoms, spin-polarised): from 8 s (36 k-points, light settings) to 1.8 min (288 k-points) on 4 vCPUs (AMD EPYC), summing to 3.6 min.", "PBEsol+U search for the lowest filling of the orbitals, 2 runs (14 atoms, 3×3×3 k-mesh, spin-polarised, light settings): 6 s each on 4 vCPUs (AMD EPYC).", "PBEsol+U relaxation (14 atoms, 96 k-points, spin-polarised, 7 steps): 47 s on 16 vCPUs (AMD EPYC).", "PBEsol+U single point with band energies, 3 runs (14 atoms, 200 k-points, spin-polarised): from 8 s (bands at 42 k-points) to 29 s (bands at 128 k-points) on 16 vCPUs (AMD EPYC), summing to 56 s.", "PBEsol+U DFPT Γ-point phonons, permittivity and Born charges with their ground state (14 atoms, 200 k-points, 800-point k-mesh for the field's response in a reduced basis, spin-polarised): 19 min on 16 vCPUs (Intel Xeon).", "Together these used 5.9 vCPU-hours."]}}